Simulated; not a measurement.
{"formula": "SrHgF6", "space_group": "R-3m", "property": "orbital make-up of the electronic states", "method": {"name": "r²SCAN, with Löwdin's projections of the states", "program": "our DFT code", "known_error": "In our tests on 61 crystals, our DFT code and VASP agreed within 0.05 eV on a centre and 1 point on a share nine times in ten, but another choice of orbitals often changes a share by 10 to 60% of itself, and typically moves a centre by 0.1 eV, or by 0.3 for an early metal's d and 0.7 for a metal's p."}, "notes": ["Our DFT code projects the states on free atoms' orbitals, made orthogonal by Löwdin's method, and our own script averages over energy, so counts and shares are approximate.", "A shell's centre is the mean energy of the middle 80% of its filled states, over all its element's atoms, and its marks are the means around their 10% and 90% points. Its count includes its share of the bonds, so a formally empty shell has one too.", "What a shell has below the lowest energy that is counted, as in the 2s bands of N, O and F, is left out, so its count can be short.", "Energies are from the valence-band top, and states are counted down to −12 eV, or −17 for Hg 5d. A shell may have gaps between its marks, so its centre is a mean and needn't be a level. Weight in a distant band can pull a mark far out, and the centre too.", "The shares of the highest filled and the lowest empty state are means over any states that are degenerate with them. Those within 0.3 eV can differ, since a flatter band nearby can outweigh that state.", "The rest of the states lies in shells that aren't named, such as most elements' outer s, or in no orbital, as between the atoms. Most metals' empty p shells aren't projected on, so their neighbours' counts and shares take in part of that weight.", "The empty d shell of Sr is projected on for the shares, and not for the counts.", "The d shell of Sr is wide enough to take in part of the neighbours' states, so its weight in the filled states can be too high.", "These states are calculated without spin–orbit coupling, which would split Hg 5d.", "The remaining notes are on the crystal's structure and ground state.", "r²SCAN can choose the wrong magnetic order, or give one to a crystal that really has none."], "structure": {"cell": {"a": 7.335, "c": 7.259}, "sites": [["Sr", "3a", 0, 0, 0], ["Hg", "3b", 0, 0, 0.5], ["F", "18h", 0.1213, 0.8787, 0.6915]], "relaxed_in": "r²SCAN", "starting_structure": "a calculated one from the Alexandria database"}, "values": {"filled_shells": {"Hg 5d": {"electrons_per_atom": 9.3, "centre_eV": -5.61, "lower_mark_eV": -6.8, "upper_mark_eV": -1.7}, "F 2p": {"electrons_per_atom": 5.6, "centre_eV": -2.06, "lower_mark_eV": -4.6, "upper_mark_eV": -0.8}}, "shares_within_0.3_eV_of_the_valence_band_top_percent": {"F 2p": 71, "Hg 5d": 26, "Sr 4d": 1, "the rest": 2}, "shares_within_0.3_eV_of_the_conduction_band_bottom_percent": {"F 2p": 71, "Hg 5d": 27, "Sr 4d": 1, "the rest": 2}, "shares_of_the_highest_filled_state_percent": {"F 2p": 74, "Hg 5d": 25, "the rest": 1}, "shares_of_the_lowest_empty_state_percent": {"F 2p": 68, "Hg 5d": 28, "Sr 4d": 1, "the rest": 3}}, "ground_state": {"method": "r²SCAN", "program": "our DFT code", "energy_above_hull_meV_per_atom": 55, "magnetic_order": "antiferromagnetic"}, "notes_on_the_results": {"notes": ["The remaining notes are on the crystal's structure and ground state.", "At its size, the gap in r²SCAN is typically 20 to 40% too narrow, by our tests, and can be under half the real one."]}, "run_times": {"this_property": ["Our DFT code, r²SCAN single point with density of states, 2 runs (32 atoms, 5×5×5 k-mesh, 10×10×10 k-mesh for the density of states, spin-polarised): 1.8 to 2.2 min each on 16 vCPUs (Intel Xeon).", "Of these, the runs added for the analysis of the shells (methods run: r²SCAN) used 29 vCPU-minutes.", "Of these, the runs added for the analysis of the band edges (methods run: r²SCAN) used 36 vCPU-minutes.", "A calculation may also rest on runs that weren't added for it."]}}